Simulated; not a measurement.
{"formula": "BaCoN3", "space_group": "C2/m", "property": "dielectric response", "method": {"name": "r²SCAN finite displacements for the vibrations and the Born charges, by forces and Berry phases, and HSE06 perturbation theory for the electronic permittivity, at 0 K, in its magnetic order and averaged over that order's domains", "program": "dft", "known_error": "In our tests of this method on magnetic insulators in which HSE06 gave a value, most of them with a U, the electronic permittivity was typically 5% from the measured one (12 crystals, whose mean errors reached 10%), and the static one typically 7% (15, many measured at room temperature, whose mean errors reached 21%)."}, "notes": ["Perturbation theory here doesn't take r²SCAN with spin, so the electronic permittivity is HSE06's, on the same structure.", "The indices and the reflectance, at normal incidence, hold well below the gap and above the vibrations, and the polarisability is by Clausius and Mossotti's relation. A single permittivity is a mean over directions, and the single index and the reflectance follow from the mean electronic permittivity. The principal indices are listed lowest first, and the birefringence is their spread.", "Tensors have x along a and y in the plane of a and b, and a Born tensor is that of the atom at its site's listed position, with a row for each direction of the field. An element's sites are numbered in the structure's order.", "The listed frequencies are harmonic, at Γ and transverse, with each degenerate set given once. Stability away from Γ wasn't calculated.", "The remaining notes are on the crystal's structure and ground state.", "r²SCAN can choose the wrong magnetic order, or give one to a crystal that really has none."], "caution": "Some of these results are doubtful; see the notes after them.", "values": {"static_permittivity": 10.8, "electronic_permittivity": 5.79, "ionic_permittivity": 5.03, "refractive_index": 2.41, "principal_refractive_indices": [1.825, 2.14, 3.074], "birefringence": 1.249, "reflectance_below_the_gap": 0.17, "electronic_polarisability_Å3_per_formula_unit": 13.8, "static_permittivity_tensor": [[9.6, 0, 2.18], [0, 7.29, 0], [2.18, 0, 15.6]], "electronic_permittivity_tensor": [[4.88, 0, 1.18], [0, 3.33, 0], [1.18, 0, 9.14]], "born_charges_e": [{"site": "Ba", "mean": 2.77, "tensor": [[3.06, 0, -0.15], [0, 2.62, 0], [0.45, 0, 2.64]]}, {"site": "Co", "mean": -0.94, "tensor": [[-0.71, 0, -0.19], [0, -0.47, 0], [0.06, 0, -1.64]]}, {"site": "N1", "mean": -3.06, "tensor": [[-1.3, 0, -1.57], [0, -0.65, 0], [-2.09, 0, -7.23]]}, {"site": "N2", "mean": -1.49, "tensor": [[-2.02, 0, 0.15], [0, -1.35, 0], [-0.05, 0, -1.1]]}, {"site": "N3", "mean": 2.72, "tensor": [[0.98, 0, 1.76], [0, -0.15, 0], [1.63, 0, 7.33]]}], "infrared_active_frequencies_cm-1": [114, 119, 121, 123, 166, 360, 447, 495, 506, 624, 738, 1805], "permittivity_that_each_adds": [1.63, 0.86, 0.72, 0.29, 0.72, 0.16, 0.0, 0.05, 0.09, 0.01, 0.04, 0.46], "other_optical_frequencies_cm-1": [78, 85, 86, 106, 161, 168, 200, 237, 325, 407, 472, 539, 623, 722, 1913], "highest_polar_longitudinal_frequency_cm-1": 1932}, "structure": {"cell": {"a": 11.486, "b": 4.349, "c": 7.682, "beta": 100.87}, "sites": [["Ba", "4i", 0.1762, 0, 0.2788], ["Co", "4i", 0.4651, 0, 0.3585], ["N", "4i", 0.3541, 0, 0.993], ["N", "4i", 0.3803, 0, 0.533], ["N", "4i", 0.4032, 0, 0.1402]], "relaxed_in": "r²SCAN", "starting_structure": "a calculated one from the Open Quantum Materials Database"}, "ground_state": {"method": "r²SCAN", "program": "dft", "energy_above_hull_meV_per_atom": 0, "magnetic_order": "antiferromagnetic"}, "notes_on_the_results": {"notes": ["Of the 5.03 that the ions add to the mean permittivity, 1.63 comes from the vibration at 114 cm⁻¹ (kinetic energy 41% N, 31% Ba and 28% Co), 0.86 from that at 119 cm⁻¹ (53% Co and 38% Ba) and 0.72 from that at 166 cm⁻¹ (53% Co, 27% Ba and 20% N). The polar vibrations' mean frequency, weighted by what each adds and taken over inverse squares, is 133 cm⁻¹.", "The lowest optical vibration's kinetic energy is 89% Ba, and the highest one's 100% N.", "Where the gap without exact exchange is narrow or closed, as it is here, HSE06's electronic permittivity can be far off.", "Whether it has a gap depends on its magnetic state, since it is a metal in at least one other that was tried.", "The structure's symmetry forbids piezoelectricity.", "For comparison, the crystal was relaxed again and calculated wholly in PBEsol, with a U of 3.32 eV on Co. Its volume there is 1.3% smaller. Its gap on the k-mesh is then 0.99 eV. That gives a mean electronic permittivity of 7.34 and a static one of 11.9, with the lowest vibration at 80 cm⁻¹. That relaxation, and any run in PBEsol with phonons or Berry phases, count in this record's times, but not in its values.", "The remaining notes are on the crystal's structure and ground state.", "Without a U, the gap in r²SCAN of a compound with moments on an open d shell can be several times too narrow."]}, "run_times": {"this_property": ["r²SCAN finite-difference Γ-point phonons with their ground state (20 atoms, 120 k-points, spin-polarised): 16 min on 16 vCPUs (AMD EPYC).", "r²SCAN single point with Berry-phase polarisation, 31 runs (20 atoms, 150 k-points, spin-polarised): 40 s to 2.1 min each on 16 vCPUs, summing to 36 min.", "HSE06 single point (20 atoms, 24 k-points, spin-polarised): 37 s on 16 vCPUs (AMD EPYC).", "HSE06 DFPT permittivity and Born charges with their ground state (20 atoms, 24 k-points, further k-points of its own for the field's response, spin-polarised): 7.5 min on 32 vCPUs (AMD EPYC).", "PBEsol+U single point, 4 runs (20 atoms, spin-polarised): from 13 s (18 k-points, light settings) to 20 s (32 k-points) on 4 vCPUs (AMD EPYC), summing to 65 s.", "PBEsol+U single point, 2 runs (20 atoms, spin-polarised): 18 s (120 k-points) and 23 s (128 k-points) on 16 vCPUs (AMD EPYC).", "PBEsol+U search for the lowest filling of the orbitals, 2 runs (20 atoms, 12 k-points, spin-polarised, light settings): 21 to 40 s each on 4 vCPUs (AMD EPYC).", "PBEsol+U relaxation (20 atoms, 60 k-points, spin-polarised, 8 steps): 23 s on 16 vCPUs (AMD EPYC).", "PBEsol+U single point with band energies, 3 runs (20 atoms, 120 k-points, spin-polarised): from 28 s (bands at 30 k-points) to 42 s (bands at 196 k-points) on 16 vCPUs (AMD EPYC), summing to 99 s.", "PBEsol+U DFPT Γ-point phonons, permittivity and Born charges with their ground state (20 atoms, 60 k-points, further k-points of its own for the field's response, spin-polarised): 4.5 min on 16 vCPUs (AMD EPYC).", "Together these used 20 vCPU-hours."]}}